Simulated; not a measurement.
{"formula": "Tb3Os", "space_group": "Pnma", "property": "optical response and colour of a metal", "method": {"name": "r²SCAN", "program": "our DFT code", "known_error": "In our tests on 21 metals, its reflectance near 633 nm missed the measured one by 4 percentage points in the median, but by 19 to 28 in copper, TiN and AuAl₂, and in an earlier test by 38 in VN."}, "notes": ["The spectrum is that of independent particles, without local fields or spin–orbit coupling. The free electrons' damping isn't calculated, but taken as 0.1 eV. The transitions between bands are smeared by 0.1 eV, and their lifetimes, which would smooth peaks and dips, are left out.", "A reflectance is a flat surface's at normal incidence, and the colour is that of its mirror reflection in daylight. They and ε are means over polarisations. The film is free-standing and has that mean ε, and the sunlight is AM1.5G. The sphere is far smaller than the wavelength, and a value for a range is a mean over photon energy.", "The 4f electrons of Tb are held in the core, so every transition from or to them is missing.", "The lowest plasmon is taken as the first energy at which ε₁ rises through zero with an ε₂ under 2, or under 5 if that zero is sharp. The strongest peak of energy loss can lie far higher. Over 8 eV ε₁ often grazes zero, so the plasmon can be many eV wide, and another zero could have counted. Its energy hasn't been tested against measurement.", "The remaining notes are on the crystal's structure and ground state.", "Tb is calculated as trivalent, with its 4f electrons held in the core, so their moment and levels are left out. Its PAW file is pslibrary's, regenerated with an added f projector that was set by agreement with VASP.", "The ground state's values with spin–orbit coupling are our DFT code's without it, plus the changes that VASP finds in r²SCAN, since our DFT code can't add it with our PAW files that hold 4f electrons in the core."], "values": {"unscreened_plasma_energy_of_free_electrons_eV": 2.1, "polarisation_of_plasmon_and_onset": "none, as they are those of the mean ε", "lowest_plasmon_eV": 13.06, "interband_onset_eV": null, "reflectance_percent": {"450 nm": 54, "550 nm": 53, "633 nm": 52, "650 nm": 52}, "permittivity_at_633_nm": {"ε1": 3.7, "ε2": 21}, "interband_ε2": {"0.5 eV": 68, "0.75 eV": 49, "1 eV": 40, "1.25 eV": 26, "1.5 eV": 20, "2 eV": 21, "3 eV": 16, "5 eV": 6.6}, "colour_CIELAB": {"L*": 78, "a*": 1, "b*": -1, "C*": 1}, "sunlight_absorbed_by_an_opaque_piece_percent": 44, "daylight_through_a_10_nm_film_percent": 22, "width_of_hyperbolic_range_eV": 0.0, "absorption_of_a_small_sphere_in_water_um2_per_um3": {"400 to 700 nm": 13, "700 to 1350 nm": 5.6}, "mean_interband_ε2_from_800_to_2500_nm": 38}, "structure": {"cell": {"a": 7.369, "b": 9.093, "c": 6.367}, "sites": [["Tb", "4c", 0.043, 0.25, 0.1301], ["Tb", "8d", 0.1738, 0.0641, 0.67], ["Os", "4c", 0.3851, 0.25, 0.9635]], "relaxed_in": "r²SCAN", "starting_structure": "a calculated one from the Materials Project"}, "ground_state": {"method": "r²SCAN", "program": "our DFT code", "energy_above_hull_meV_per_atom": 0, "magnetic_order_without_4f_moments": "none"}, "notes_on_the_results": {"notes": ["The mean ε₁ first rises through zero at 0.50 eV, but with an ε₂ of 71 that is too damped to count as a plasmon. The lowest zero that is sharp, or has little loss, is the plasmon at 13.06 eV.", "The mean ε₂ of the transitions between bands is already over 1 at 0.3 eV, the lowest energy that is looked at, so no onset is given. A clear window, in which it stays under 1 just above the plasmon, is looked for only where the plasmon lies under 5 eV.", "At 633 nm, depending on the polarisation, it reflects 54% along a, 50% along b and 52% along c, a contrast of 3 points by the unrounded values.", "The absorption of a small sphere of it in water has no strong, clear peak between 0.5 and 5 eV, but rises to 82 μm² per μm³ by 5 eV. The sphere's plasmon needs ε₁ near −3.5 and a small ε₂.", "From 0.3 eV, the lowest energy that is looked at, to 1.08 eV, ε₁ is negative for one polarisation and positive for another, and that is the widest of several such stretches. But to count as hyperbolic it has to be larger in size than ε₂ in both, and no such range is 0.05 eV wide. Within that stretch it comes nearest at 0.84 eV, where ε is 5.0 + 44i along a, 6.6 + 45i along b and −7.2 + 50i along c."]}, "run_times": {"this_property": ["Our DFT code, r²SCAN single point with independent-particle optics (16 atoms, 144 k-points, 197 empty bands): 29 min on 16 vCPUs (AMD EPYC)."]}}